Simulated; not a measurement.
{"subject": "A step of wet etching: the Si–Si bond of Si(SiH₃)(OH)₂–SiH₃, attacked in water by peracetic acid, as an oxidant, with 3 further water molecules", "context": "The cluster is a free molecule that stands for one site of silicon, with no lattice to hold it. The etchant is met in mixtures of HF, H₂O₂ and acetic acid. Clusters and etchants are crossed systematically, so this needn't be a workable etch, and one step's rate isn't a film's etch rate.", "cluster_smiles": "O[Si:1](O)([SiH3])[SiH3:2]", "etchant_smiles": "[OH:3][O:4]C(C)=O", "numbered_atoms": "1 is the centre, 2 leaves it, and 3 or an atom like it attacks, and parts from 4. Protons on N, O, S and halogens are free to move, so the names are of the starting forms.", "total_charge": 0, "method": {"search": "A learned potential (OrbMol-v2), with a correction for the solvent that we fitted to DFT, searched at random for the complexes, intermediates and saddles, with protons passing directly or by way of the other molecules. It kept only paths on which the named etchant breaks the named bond, though a water may bind the centre too, and which leave the cluster's other bonds whole. So an attack by another of the molecules, on another bond or on a capping group may be faster. Most of that search ran on a quicker network that we taught to copy the potential, which then refined the lowest. All structures are closed shells, so no path by way of radicals, or of the solid's own electrons and holes, was searched.", "structures_and_vibrations": "B3LYP-D4 in PySCF, in a C-PCM continuum of water with SMD's radii (but at least 2 Å for metals), then converged the lowest candidates, followed each saddle downhill to both its ends by relaxations in short steps, and gave the vibrations, by differences of its forces. Its basis is def2-SVP on H to F, and def2-TZVP on heavier atoms without the main groups' f functions, with diffuse functions on N, chalcogens and halogens. Every structure, vibration and energy here is from DFT or beyond. ", "energies": "Final energies are single points by PySCF, in the def2-TZVPD basis with density fitting, in SMD's continuum of water at 25 °C, with SMD18's radii for Br and I and at least 2 Å for each metal. Elements past Kr have def2's scalar-relativistic core potentials, and there is no other relativity, no spin–orbit coupling and no counterpoise correction. The second continuum is C-PCM, with 1.2 times the van der Waals radii (1.32 Å for H, and at least 2.4 Å for metals) and no surface tensions. The values in a vacuum are on the same structures. There most ions with two or more negative charges don't bind their last electrons, which only the basis holds in. CCSD(T) is a composite estimate of its basis limit in a vacuum, with ωB97M-V's solvation energy added: Hartree–Fock in quadruple zeta, MP2's correlation extrapolated from triple and quadruple zeta (both by PySCF), and Psi4's DLPNO-CCSD(T) less its local MP2 in triple zeta, with its normal cut-offs, but for a tight one on pairs and looser ones on triples. The bases are jun-cc-pV(n+d)Z for H, B to F and Al to Cl, cc-pwCVnZ for the d block, and aug-cc-pwCVnZ less its highest diffuse shell for the heavier p block, with core potentials from Cu on. The d block's outer cores and the heavier p block's d shells are correlated, and other cores are frozen. On 14 small reactions of ours, the local approximation was 0.014 eV (0.6% of their mean size) from canonical CCSD(T) on average, and at most 0.04 eV (3%), and bound every complex a little too weakly.", "charges_and_bond_orders": "Charges, Wiberg's bond orders (both in intrinsic atomic orbitals) and frontier levels are ωB97M-V's in SMD. Atoms are numbered by their lines in that point's own structure, and angles are in degrees.", "free_energies": "A free energy adds to each method's energy the zero-point and thermal terms of a rigid rotor and harmonic oscillator, with Grimme's free-rotor entropy for soft modes, at 1 mol/L. Each state is the lowest arrangement that was found for it, with no symmetry number or entropy of conformers, so values are for one bond. Changes of conformer and of hydrogen bonds, the moves of protons away from an intermediate's centre or within the reactants' and products' complexes, and a metal's uptake of water are all taken to be fast.", "barriers_and_rates": "The barrier is the largest rise in free energy along the path, from the separate reactants, their complex, or any intermediate that is reached before that rise's top. B3LYP-D4, with estimated thermal terms, judges which minima off the path are so reached. But where such a minimum seemed deep enough to raise the barrier, and its way in lay within about 30 kJ/mol of that top, ωB97M-V at 25 °C settles it for all methods. Every method's barrier is along the path that is lowest by ωB97M-V, which needn't be its own lowest. Rates are Eyring's, with no tunnelling or recrossing. The continuum is that of pure water at 25 °C at every temperature, which is a rough stand-in for a hot or concentrated bath, and its own entropy is counted in the energy. Bringing molecules together costs a gas's entropy here, so a barrier from the separate reactants probably grows too fast with temperature, by roughly 15 kJ/mol in 100 K, and these rates give no reliable activation energy."}, "known_errors": "These calculations missed their check against measurements, in every method. On 31 measured rates of molecules in water, ωB97M-V's barriers are 13 kJ/mol (17%) off on average, which is over a hundredfold in rate. It orders 49 of 53 clearly different pairs of molecules' rates rightly, but its differences are about as far off as the measured ones are large. Against 19 etch rates of Si, Ge and their compounds, each taken as one site's barrier, it's 27 kJ/mol (30%) off, and orders only 16 of 21 clear pairs rightly, so it doesn't predict selectivities. Its 22 activation energies are 30 kJ/mol (51%) too low on average. No molecule tested an oxidation, fluoride's attack on Si, or any bond of Si or Ge but Si–O, and nothing tested HfO₂, ZrO₂, a low-k film or any III–V compound but AlN. For Si–Si and Si–H bonds, ωB97M-V's barriers are 4 kJ/mol (5%) off on average against five etch rates of silicon, in baths with no oxidant. In our oxidations by peroxides, ωB97M-V is on average 14 kJ/mol (about 12% of the barrier) above CCSD(T) at 100 highest saddles whose O–O is over 1.7 Å, by up to 49, but on average level with it at 292 shorter ones. So a barrier with a long O–O is probably too high, and its choice between two mechanisms with unlike O–O lengths is unreliable. The products' complex is the lowest oxidised form that was found, which may lie further steps beyond the last saddle. In our own tests, three new searches in place of the one, with an earlier and less thorough way of following them up, moved 102 barriers by 4 kJ/mol (6%) on average, 13 of them by over 10, and by at most 26. Converging and vibrating the structures again in a triple-zeta basis on every atom moved 21 smaller cases' barriers by 1.2 kJ/mol (1.4%) on average, and by at most 4. The forces leave out the grid's response. Adding it, on a finer grid, moved 34 structures' free energies by 0.3 kJ/mol on average (0.4% of a typical barrier), and by at most 3.", "separate_reactants": {"about": "The zero of every level is the cluster alone at 1 mol/L, and the etchant together with its waters at 1 mol/L, each in the continuum.", "cluster": {"centre": "Si2", "centre's_charge": 1.08, "centre's_neighbours": [{"atoms": "Si2–Si5", "group": "SiH₃, which leaves", "length_ang": 2.353, "bond_order": 0.93, "charge": 0.33}, {"atoms": "Si2–O1", "group": "OH", "length_ang": 1.664, "bond_order": 0.75, "charge": -0.91, "hydrogen_bonds_accepted": 0, "angle_from_the_leaving_atom": 111}, {"atoms": "Si2–O3", "group": "OH", "length_ang": 1.664, "bond_order": 0.75, "charge": -0.91, "hydrogen_bonds_accepted": 0, "angle_from_the_leaving_atom": 104}, {"atoms": "Si2–Si4", "group": "SiH₃", "length_ang": 2.353, "bond_order": 0.93, "charge": 0.33, "angle_from_the_leaving_atom": 115}], "highest_filled_eV": -9.265, "lowest_empty_eV": 0.773}, "etchant_with_its_waters": {"molecules": "C₂H₄O₃ + 3 H₂O", "highest_filled_eV": -11.032}}, "mechanism": "oxidation in several steps", "lowest_path_found": [{"point": "the reactants' complex", "molecules": "Si₃H₈O₂ + C₂H₄O₃ + 3 H₂O", "free_energy_at_25_C_kJ_per_mol": {"ωB97M-V": 12.1, "PBE0-D3(BJ)": 8.3, "r²SCAN-D4": 7.4, "LC-ωPBE-D3(BJ)": 12.6, "CCSD(T)": 14.5, "ωB97M-V in C-PCM": 15.1}, "energy_without_thermal_terms_by_ωB97M-V_kJ_per_mol": -46.8, "centre": "Si2", "centre's_charge": 1.05, "centre's_neighbours": [{"atoms": "Si2–Si5", "group": "SiH₃, which leaves", "length_ang": 2.348, "bond_order": 0.95, "charge": 0.35}, {"atoms": "Si2–O1", "group": "OH", "length_ang": 1.649, "bond_order": 0.78, "charge": -0.93, "hydrogen_bonds_accepted": 0, "angle_from_the_leaving_atom": 106}, {"atoms": "Si2–O3", "group": "OH", "length_ang": 1.67, "bond_order": 0.73, "charge": -0.88, "hydrogen_bonds_accepted": 1, "angle_from_the_leaving_atom": 106}, {"atoms": "Si2–Si4", "group": "SiH₃", "length_ang": 2.36, "bond_order": 0.92, "charge": 0.31, "angle_from_the_leaving_atom": 115}]}, {"point": "saddle 1", "what": "Between the two ends of its descents, Si2–O6 forms, H26 moves from O13 to O12, H29 moves from O12 to O3 and H30 moves from O6 to O13.", "unstable_mode_per_cm": "481i", "that_mode_mostly_changes": ["O12–H26", "O13–H26"], "free_energy_at_25_C_kJ_per_mol": {"ωB97M-V": 71.7, "PBE0-D3(BJ)": 70.4, "r²SCAN-D4": 56.8, "LC-ωPBE-D3(BJ)": 74.8, "CCSD(T)": 80.5, "ωB97M-V in C-PCM": 86.0}, "energy_without_thermal_terms_by_ωB97M-V_kJ_per_mol": 20.2, "centre": "Si2", "centre's_charge": 1.1, "centre's_neighbours": [{"atoms": "Si2–Si5", "group": "SiH₃, which leaves", "length_ang": 2.372, "bond_order": 0.87, "charge": 0.29}, {"atoms": "Si2–O1", "group": "OH", "length_ang": 1.754, "bond_order": 0.59, "charge": -0.95, "hydrogen_bonds_accepted": 0, "angle_from_the_leaving_atom": 94}, {"atoms": "Si2–O3", "group": "OH", "length_ang": 1.704, "bond_order": 0.67, "charge": -0.86, "hydrogen_bonds_accepted": 1, "angle_from_the_leaving_atom": 119}, {"atoms": "Si2–Si4", "group": "SiH₃", "length_ang": 2.362, "bond_order": 0.91, "charge": 0.31, "angle_from_the_leaving_atom": 123}, {"atoms": "Si2–O6", "group": "O(O)", "length_ang": 1.942, "bond_order": 0.39, "charge": -0.5, "hydrogen_bonds_accepted": 1, "angle_from_the_leaving_atom": 82}], "other_changing_bonds": [{"atoms": "O3–H29", "length_ang": 1.562, "bond_order": 0.17}, {"atoms": "O6–H30", "length_ang": 1.562, "bond_order": 0.17}, {"atoms": "O12–H26", "length_ang": 1.246, "bond_order": 0.39}, {"atoms": "O12–H29", "length_ang": 1.021, "bond_order": 0.67}, {"atoms": "O13–H26", "length_ang": 1.174, "bond_order": 0.45}, {"atoms": "O13–H30", "length_ang": 1.023, "bond_order": 0.66}]}, {"point": "intermediate 1", "what": "an adduct", "molecules": "Si₃C₂H₁₂O₅ + 3 H₂O", "free_energy_at_25_C_kJ_per_mol": {"ωB97M-V": 45.1, "PBE0-D3(BJ)": 48.6, "r²SCAN-D4": 39.7, "LC-ωPBE-D3(BJ)": 51.5, "CCSD(T)": 49.8, "ωB97M-V in C-PCM": 46.7}, "energy_without_thermal_terms_by_ωB97M-V_kJ_per_mol": -22.2, "centre": "Si2", "centre's_charge": 1.04, "centre's_neighbours": [{"atoms": "Si2–Si5", "group": "SiH₃, which leaves", "length_ang": 2.361, "bond_order": 0.9, "charge": 0.34}, {"atoms": "Si2–O1", "group": "OH", "length_ang": 1.688, "bond_order": 0.7, "charge": -0.87, "hydrogen_bonds_accepted": 1, "angle_from_the_leaving_atom": 121}, {"atoms": "Si2–O3", "group": "OH₂", "length_ang": 1.988, "bond_order": 0.36, "charge": -0.72, "hydrogen_bonds_accepted": 0, "angle_from_the_leaving_atom": 87}, {"atoms": "Si2–Si4", "group": "SiH₃", "length_ang": 2.361, "bond_order": 0.92, "charge": 0.32, "angle_from_the_leaving_atom": 122}, {"atoms": "Si2–O6", "group": "O(O)", "length_ang": 1.823, "bond_order": 0.52, "charge": -0.54, "hydrogen_bonds_accepted": 0, "angle_from_the_leaving_atom": 86}]}, {"point": "saddle 2", "what": "Between the two ends of its descents, Si2–O7 forms, Si5–O6 forms, Si2–Si5 breaks and O6–O7 breaks.", "unstable_mode_per_cm": "472i", "that_mode_mostly_changes": ["O6–O7", "Si5–O6"], "free_energy_at_25_C_kJ_per_mol": {"ωB97M-V": 76.2, "PBE0-D3(BJ)": 64.1, "r²SCAN-D4": 35.2, "LC-ωPBE-D3(BJ)": 94.9, "CCSD(T)": 70.2, "ωB97M-V in C-PCM": 78.1}, "energy_without_thermal_terms_by_ωB97M-V_kJ_per_mol": 19.7, "centre": "Si2", "centre's_charge": 1.14, "centre's_neighbours": [{"atoms": "Si2–Si5", "group": "SiH₃(O), which leaves", "length_ang": 2.44, "bond_order": 0.7, "charge": 0.39}, {"atoms": "Si2–O1", "group": "OH", "length_ang": 1.678, "bond_order": 0.71, "charge": -0.88, "hydrogen_bonds_accepted": 1, "angle_from_the_leaving_atom": 122}, {"atoms": "Si2–O3", "group": "OH₂", "length_ang": 1.884, "bond_order": 0.42, "charge": -0.73, "hydrogen_bonds_accepted": 0, "angle_from_the_leaving_atom": 91}, {"atoms": "Si2–Si4", "group": "SiH₃", "length_ang": 2.352, "bond_order": 0.91, "charge": 0.32, "angle_from_the_leaving_atom": 121}, {"atoms": "Si2–O6", "group": "O(O)(Si)", "length_ang": 1.756, "bond_order": 0.6, "charge": -0.56, "hydrogen_bonds_accepted": 0, "angle_from_the_leaving_atom": 68}, {"atoms": "Si2–O7", "group": "O(C)(O)", "length_ang": 2.969, "bond_order": 0.05, "charge": -0.33, "hydrogen_bonds_accepted": 0, "angle_from_the_leaving_atom": 96}], "other_changing_bonds": [{"atoms": "Si5–O6", "length_ang": 2.426, "bond_order": 0.19}, {"atoms": "O6–O7", "length_ang": 1.649, "bond_order": 0.7}]}, {"point": "the products' complex", "molecules": "Si₃H₈O₃ + C₂H₄O₂ + 3 H₂O", "free_energy_at_25_C_kJ_per_mol": {"ωB97M-V": -536.7, "PBE0-D3(BJ)": -515.6, "r²SCAN-D4": -524.0, "LC-ωPBE-D3(BJ)": -528.2, "CCSD(T)": -541.3, "ωB97M-V in C-PCM": -534.4}, "energy_without_thermal_terms_by_ωB97M-V_kJ_per_mol": -600.1, "centre": "Si2", "centre's_charge": 1.52, "centre's_neighbours": [{"atoms": "Si2–Si5", "group": "SiH₃(O), which leaves", "length_ang": 3.169, "bond_order": 0, "charge": 1.03}, {"atoms": "Si2–O1", "group": "OH", "length_ang": 1.632, "bond_order": 0.8, "charge": -0.94, "hydrogen_bonds_accepted": 0}, {"atoms": "Si2–O3", "group": "OH", "length_ang": 1.652, "bond_order": 0.74, "charge": -0.9, "hydrogen_bonds_accepted": 1}, {"atoms": "Si2–Si4", "group": "SiH₃", "length_ang": 2.337, "bond_order": 0.92, "charge": 0.32}, {"atoms": "Si2–O6", "group": "O(Si)", "length_ang": 1.644, "bond_order": 0.71, "charge": -1.02, "hydrogen_bonds_accepted": 0}]}], "barrier": {"at_25_C_kJ_per_mol": {"ωB97M-V": 76.2, "PBE0-D3(BJ)": 70.4, "r²SCAN-D4": 56.8, "LC-ωPBE-D3(BJ)": 94.9, "CCSD(T)": 80.5, "ωB97M-V in C-PCM": 86.0}, "range_over_the_methods_kJ_per_mol": 38.1, "that_range_as_percent_of_ωB97M-V's_barrier": 50, "by_ωB97M-V_it_runs": "from the separate reactants to saddle 2", "its_parts_by_ωB97M-V_kJ_per_mol": {"energy_in_a_vacuum": 19.4, "the_continuum": 0.3, "zero_point_energy": 4.5, "thermal_enthalpy": 0.4, "minus_T_times_entropy": 51.6}, "the_same_rise_by_the_structures'_B3LYP-D4_kJ_per_mol": 57.7}, "rates": [{"celsius": 25, "barrier_by_ωB97M-V_kJ_per_mol": 76.2, "log10_of_the_rate_per_second_with_1_mol_per_L_of_etchant": {"ωB97M-V": -0.6, "PBE0-D3(BJ)": 0.5, "r²SCAN-D4": 2.8, "LC-ωPBE-D3(BJ)": -3.8, "CCSD(T)": -1.3, "ωB97M-V in C-PCM": -2.3}, "log10_of_the_dilute_rate_constant_from_the_separate_reactants_by_ωB97M-V_L_per_mol_s": -0.6}, {"celsius": 80, "barrier_by_ωB97M-V_kJ_per_mol": 86.2, "log10_of_the_rate_per_second_with_1_mol_per_L_of_etchant": {"ωB97M-V": 0.1, "PBE0-D3(BJ)": 0.9, "r²SCAN-D4": 2.9, "LC-ωPBE-D3(BJ)": -2.7, "CCSD(T)": -0.6, "ωB97M-V in C-PCM": -1.5}}], "another_path": {"mechanism": "oxidation in several steps", "points": ["the reactants' complex", {"point": "held point 1", "what": "No lower saddle was found for this part, in which Si2–O6 forms. In its place this is the structure relaxed with Si2–O6 held apart, from which DFT falls to the bonded side when it's let go.", "force_left_on_that_bond_eV_per_ang": 0.08, "free_energy_at_25_C_kJ_per_mol": {"ωB97M-V": 81.9, "PBE0-D3(BJ)": 77.7, "r²SCAN-D4": 71.1, "LC-ωPBE-D3(BJ)": 82.7, "CCSD(T)": 92.9, "ωB97M-V in C-PCM": 93.1}, "energy_without_thermal_terms_by_ωB97M-V_kJ_per_mol": 20.2, "centre": "Si2", "centre's_charge": 1.06, "centre's_neighbours": [{"atoms": "Si2–Si5", "group": "SiH₃, which leaves", "length_ang": 2.351, "bond_order": 0.94, "charge": 0.34}, {"atoms": "Si2–O1", "group": "OH", "length_ang": 1.665, "bond_order": 0.76, "charge": -0.9, "hydrogen_bonds_accepted": 0, "angle_from_the_leaving_atom": 110}, {"atoms": "Si2–O3", "group": "OH", "length_ang": 1.688, "bond_order": 0.69, "charge": -0.86, "hydrogen_bonds_accepted": 1, "angle_from_the_leaving_atom": 104}, {"atoms": "Si2–Si4", "group": "SiH₃", "length_ang": 2.353, "bond_order": 0.94, "charge": 0.35, "angle_from_the_leaving_atom": 118}, {"atoms": "Si2–O6", "group": "O(O)", "length_ang": 3.367, "bond_order": 0, "charge": -0.61, "hydrogen_bonds_accepted": 1, "angle_from_the_leaving_atom": 64}]}, {"point": "intermediate 2", "what": "an adduct", "molecules": "Si₃C₂H₁₁O₅⁻ + H₃O⁺ + 2 H₂O", "free_energy_at_25_C_kJ_per_mol": {"ωB97M-V": 68.3, "PBE0-D3(BJ)": 68.3, "r²SCAN-D4": 52.4, "LC-ωPBE-D3(BJ)": 75.8, "CCSD(T)": 76.0, "ωB97M-V in C-PCM": 77.1}, "energy_without_thermal_terms_by_ωB97M-V_kJ_per_mol": -0.2, "centre": "Si2", "centre's_charge": 1.13, "centre's_neighbours": [{"atoms": "Si2–Si5", "group": "SiH₃, which leaves", "length_ang": 2.378, "bond_order": 0.86, "charge": 0.29}, {"atoms": "Si2–O1", "group": "OH", "length_ang": 1.765, "bond_order": 0.55, "charge": -0.96, "hydrogen_bonds_accepted": 0, "angle_from_the_leaving_atom": 93}, {"atoms": "Si2–O3", "group": "OH", "length_ang": 1.717, "bond_order": 0.64, "charge": -0.84, "hydrogen_bonds_accepted": 1, "angle_from_the_leaving_atom": 121}, {"atoms": "Si2–Si4", "group": "SiH₃", "length_ang": 2.362, "bond_order": 0.9, "charge": 0.28, "angle_from_the_leaving_atom": 123}, {"atoms": "Si2–O6", "group": "O(O)", "length_ang": 1.87, "bond_order": 0.45, "charge": -0.51, "hydrogen_bonds_accepted": 1, "angle_from_the_leaving_atom": 82}]}, {"point": "saddle 3", "what": "Between the two ends of its descents, Si5–O6 forms, Si2–Si5 breaks and O6–O7 breaks.", "unstable_mode_per_cm": "385i", "that_mode_mostly_changes": ["O6–O7", "Si5–O6"], "free_energy_at_25_C_kJ_per_mol": {"ωB97M-V": 78.5, "PBE0-D3(BJ)": 70.8, "r²SCAN-D4": 39.9, "LC-ωPBE-D3(BJ)": 95.6, "CCSD(T)": 79.3, "ωB97M-V in C-PCM": 86.6}, "energy_without_thermal_terms_by_ωB97M-V_kJ_per_mol": 15.6, "centre": "Si2", "centre's_charge": 1.19, "centre's_neighbours": [{"atoms": "Si2–Si5", "group": "SiH₃, which leaves", "length_ang": 2.446, "bond_order": 0.74, "charge": 0.31}, {"atoms": "Si2–O1", "group": "OH", "length_ang": 1.74, "bond_order": 0.59, "charge": -0.95, "hydrogen_bonds_accepted": 0, "angle_from_the_leaving_atom": 94}, {"atoms": "Si2–O3", "group": "OH", "length_ang": 1.718, "bond_order": 0.63, "charge": -0.84, "hydrogen_bonds_accepted": 1, "angle_from_the_leaving_atom": 130}, {"atoms": "Si2–Si4", "group": "SiH₃", "length_ang": 2.356, "bond_order": 0.89, "charge": 0.28, "angle_from_the_leaving_atom": 116}, {"atoms": "Si2–O6", "group": "O(O)", "length_ang": 1.787, "bond_order": 0.53, "charge": -0.53, "hydrogen_bonds_accepted": 1, "angle_from_the_leaving_atom": 71}], "other_changing_bonds": [{"atoms": "Si5–O6", "length_ang": 2.524, "bond_order": 0.14}, {"atoms": "O6–O7", "length_ang": 1.582, "bond_order": 0.78}]}, "the products' complex"], "barrier_at_25_C_kJ_per_mol": {"ωB97M-V": 81.9, "PBE0-D3(BJ)": 77.7, "r²SCAN-D4": 71.1, "LC-ωPBE-D3(BJ)": 95.6, "CCSD(T)": 92.9, "ωB97M-V in C-PCM": 93.1}}, "net_reaction": {"about": "That bond's reaction with the neutral reagent, between separate molecules in the continuum with no explicit water, each at 1 mol/L but for water, which is pure. The path's own products may differ from these, as by taking up water. Against eight measured equilibria, ωB97M-V's net reactions are 28 kJ/mol (109%) too favourable for the four in which HF replaces a borate's OH, and 6 (47%) off on average for the rest.", "smiles": "CC(=O)OO + O[Si](O)([SiH3])[SiH3] >> CC(=O)O + O[Si](O)([SiH3])O[SiH3]", "free_energy_at_25_C_kJ_per_mol": {"ωB97M-V": -549.5, "PBE0-D3(BJ)": -520.1, "r²SCAN-D4": -528.8, "LC-ωPBE-D3(BJ)": -538.7, "CCSD(T)": -556.6, "ωB97M-V in C-PCM": -550.0}, "energy_without_thermal_terms_by_ωB97M-V_kJ_per_mol": -555.9}, "starts_in_the_search": 7396, "series": ["Si–SiH₃, with OH or SiH₃ on the centre, in which what changes is the number of SiH₃ groups on the centre", "Si(SiH₃)–SiH₃, with H or OH on the centre, in which what changes is the number of OH groups on the centre", "Si(SiH₃)–SiH₃, with OH or F on the centre, in which what changes is the number of F groups on the centre", "M(OH)₂ with two M′H₃ groups, one of which leaves, in which what changes is the elements M and M′", "Si(SiH₃)(OH)₂–SiH₃ with each etchant"], "structures_ang": {"the separate cluster": ["O -1.272 -1.494 0.429", "Si -0.250 -0.180 0.429", "O -0.117 0.490 1.946", "Si -1.259 1.321 -1.077", "Si 1.951 -0.820 -0.104", "H -1.014 -2.288 0.924", "H -0.899 0.903 2.347", "H -2.605 1.724 -0.587", "H -0.422 2.542 -1.217", "H -1.409 0.693 -2.417", "H 2.867 0.349 -0.034", "H 1.998 -1.378 -1.482", "H 2.433 -1.861 0.844"], "the reactants' complex": ["O 1.491 -0.024 -0.258", "Si 0.520 -0.037 -1.591", "O -1.047 0.411 -1.228", "Si 0.474 -2.203 -2.525", "Si 1.342 1.638 -3.018", "O -1.476 2.743 -0.088", "O -0.250 2.746 0.650", "C -0.295 1.989 1.771", "C 1.010 2.041 2.501", "O -1.280 1.364 2.105", "O 1.212 -2.017 1.502", "O -1.308 -1.387 2.385", "O -2.558 -1.429 -0.066", "H 1.409 -0.771 0.398", "H -1.642 -0.280 -0.807", "H 1.842 -2.625 -2.930", "H -0.042 -3.191 -1.537", "H -0.402 -2.249 -3.727", "H 2.737 1.328 -3.429", "H 1.336 2.960 -2.334", "H 0.504 1.737 -4.243", "H -1.401 1.869 -0.588", "H 1.766 2.618 1.956", "H 1.357 1.009 2.655", "H 0.831 2.493 3.489", "H 1.169 -2.867 1.037", "H 0.305 -1.878 1.868", "H -1.688 -1.751 3.200", "H -1.297 -0.413 2.500", "H -2.451 -2.297 -0.484", "H -2.169 -1.524 0.836"], "saddle 1": ["O 0.387 2.922 0.383", "Si 0.136 1.280 -0.178", "O -0.375 0.642 1.317", "Si 2.429 1.069 -0.704", "Si -1.500 1.915 -1.775", "O -0.196 -0.468 -0.958", "O 0.694 -1.481 -0.410", "C 1.114 -2.367 -1.333", "C 2.091 -3.333 -0.729", "O 0.753 -2.356 -2.493", "O -0.102 2.206 3.560", "O -2.465 -0.828 1.671", "O -2.422 -1.696 -0.578", "H -0.383 3.361 0.777", "H -0.247 1.242 2.092", "H 3.022 2.373 -1.116", "H 3.213 0.618 0.485", "H 2.728 0.105 -1.800", "H -2.408 2.937 -1.177", "H -0.821 2.580 -2.926", "H -2.370 0.852 -2.353", "H 0.401 3.006 3.336", "H 3.099 -3.052 -1.076", "H 2.071 -3.311 0.368", "H 1.869 -4.344 -1.098", "H -2.532 -1.327 0.531", "H 0.430 1.768 4.243", "H -2.269 -1.522 2.322", "H -1.628 -0.248 1.595", "H -1.570 -1.204 -0.858", "H -3.150 -1.339 -1.116"], "intermediate 1": ["O 0.412 0.871 0.064", "Si 0.403 -0.736 -0.449", "O -0.750 -0.153 -1.960", "Si -1.352 -2.102 0.342", "Si 1.947 -1.487 -2.071", "O 1.619 -1.313 0.781", "O 1.104 -1.448 2.137", "C 1.334 -0.378 2.920", "C 0.955 -0.666 4.340", "O 1.798 0.669 2.505", "O -1.040 2.942 -0.901", "O 0.028 2.017 -3.275", "O -3.004 1.047 -1.251", "H 0.995 1.018 0.836", "H -0.375 0.594 -2.519", "H -2.396 -2.330 -0.692", "H -0.834 -3.431 0.765", "H -2.026 -1.481 1.516", "H 1.978 -0.566 -3.240", "H 1.510 -2.823 -2.562", "H 3.335 -1.624 -1.557", "H -0.479 2.267 -0.442", "H 0.469 0.222 4.767", "H 1.884 -0.858 4.902", "H 0.302 -1.544 4.420", "H -0.270 2.589 -2.531", "H -0.968 3.758 -0.384", "H 0.989 2.142 -3.325", "H -1.657 0.186 -1.691", "H -2.501 1.863 -1.024", "H -3.409 0.755 -0.420"], "saddle 2": ["O -0.126 0.958 0.301", "Si 0.074 -0.564 -0.377", "O -0.916 -0.050 -1.895", "Si -1.465 -2.211 0.296", "Si 1.995 -1.135 -1.768", "O 1.432 -1.112 0.592", "O 1.264 -1.436 2.199", "C 1.332 -0.379 2.976", "C 1.408 -0.749 4.437", "O 1.344 0.785 2.579", "O 0.048 3.331 -1.061", "O 0.016 1.886 -3.338", "O -3.381 0.685 -1.432", "H 0.418 1.051 1.119", "H -1.877 0.215 -1.712", "H -2.707 -2.237 -0.522", "H -0.831 -3.554 0.205", "H -1.863 -1.995 1.714", "H 1.671 -0.707 -3.160", "H 2.194 -2.606 -1.797", "H 3.272 -0.476 -1.400", "H -0.005 2.502 -0.524", "H 0.766 -0.067 5.012", "H 2.451 -0.603 4.762", "H 1.121 -1.793 4.615", "H 0.054 2.558 -2.606", "H 0.902 3.727 -0.829", "H -0.644 2.217 -3.966", "H -0.540 0.678 -2.507", "H -3.443 1.165 -0.590", "H -3.964 -0.084 -1.322"], "the products' complex": ["O -0.381 2.329 1.977", "Si 0.825 1.512 1.240", "O 0.795 -0.107 1.563", "Si 2.877 2.324 2.010", "Si 0.932 1.159 -1.907", "O 0.660 1.716 -0.383", "O -0.879 -1.592 0.087", "C -0.599 -2.282 -0.901", "C -1.627 -2.706 -1.905", "O 0.622 -2.673 -1.172", "O -3.318 -0.360 0.440", "O 2.530 -1.894 0.419", "O -2.802 2.274 0.869", "H -1.294 2.322 1.564", "H 0.144 -0.675 1.070", "H 3.020 2.113 3.475", "H 3.991 1.620 1.322", "H 2.996 3.780 1.729", "H 1.114 2.325 -2.802", "H 2.149 0.312 -1.937", "H -0.232 0.364 -2.363", "H -2.474 -0.842 0.272", "H -1.407 -3.712 -2.288", "H -2.632 -2.662 -1.469", "H -1.576 -2.002 -2.752", "H 1.322 -2.356 -0.500", "H -3.866 -0.533 -0.340", "H 2.095 -1.211 0.979", "H 2.810 -2.592 1.032", "H -3.007 1.325 0.663", "H -2.788 2.723 0.010"], "held point 1": ["O -1.256 -2.258 3.348", "Si -0.712 -1.389 2.036", "O 0.024 0.027 2.586", "Si -2.657 -0.893 0.810", "Si 1.009 -2.555 0.937", "O 0.030 -0.306 -1.064", "O -0.906 0.325 -1.954", "C -1.058 1.622 -1.781", "C -2.062 2.216 -2.723", "O -0.451 2.286 -0.938", "O 2.329 0.000 -2.209", "O 3.382 0.947 0.034", "O 1.181 1.755 0.972", "H -0.603 -2.676 3.931", "H -0.481 0.584 3.203", "H -2.780 -1.777 -0.376", "H -3.855 -1.115 1.668", "H -2.671 0.525 0.376", "H 1.670 -3.451 1.930", "H 2.043 -1.652 0.381", "H 0.454 -3.411 -0.143", "H 2.100 1.401 0.618", "H -1.582 3.034 -3.282", "H -2.883 2.649 -2.130", "H -2.462 1.470 -3.420", "H 1.409 -0.160 -1.796", "H 2.638 -0.868 -2.506", "H 3.093 0.539 -0.835", "H 3.730 0.210 0.561", "H 0.780 1.069 1.589", "H 0.547 1.852 0.176"], "intermediate 2": ["O -0.066 3.248 1.395", "Si 0.037 1.770 0.436", "O -0.485 0.874 1.805", "Si 2.374 1.876 0.108", "Si -1.521 2.563 -1.174", "O -0.111 0.205 -0.577", "O 0.723 -0.872 -0.031", "C 1.166 -1.747 -0.941", "C 0.922 -1.481 -2.388", "O 1.746 -2.727 -0.485", "O 0.568 -3.138 2.070", "O -1.413 -1.480 1.995", "O -2.313 -1.420 -0.419", "H 0.236 4.050 0.945", "H -0.577 1.416 2.604", "H 2.794 3.272 -0.215", "H 3.109 1.507 1.354", "H 2.907 1.010 -0.981", "H -2.847 2.752 -0.515", "H -1.090 3.912 -1.645", "H -1.760 1.739 -2.392", "H 1.064 -3.076 1.222", "H -0.160 -1.495 -2.584", "H 1.288 -0.480 -2.655", "H 1.422 -2.252 -2.985", "H -1.863 -1.566 1.081", "H 0.297 -4.067 2.145", "H -0.640 -2.151 2.021", "H -1.004 -0.529 1.967", "H -3.169 -0.974 -0.513", "H -1.632 -0.741 -0.645"], "saddle 3": ["O -0.200 3.246 1.390", "Si 0.114 1.772 0.520", "O -0.282 0.862 1.923", "Si 2.435 2.009 0.194", "Si -1.287 2.379 -1.391", "O -0.114 0.327 -0.506", "O 0.691 -0.948 -0.026", "C 0.990 -1.790 -0.999", "C 0.725 -1.408 -2.419", "O 1.479 -2.867 -0.648", "O 0.547 -3.255 1.985", "O -1.304 -1.461 2.125", "O -2.363 -1.312 -0.222", "H -0.103 4.059 0.874", "H -0.374 1.398 2.725", "H 2.743 3.342 -0.403", "H 3.179 1.953 1.487", "H 3.041 0.988 -0.706", "H -2.633 1.738 -1.362", "H -1.526 3.853 -1.333", "H -0.695 2.105 -2.729", "H 0.948 -3.206 1.085", "H -0.359 -1.290 -2.569", "H 1.190 -0.437 -2.641", "H 1.112 -2.186 -3.086", "H -1.819 -1.501 1.244", "H 0.204 -4.159 2.069", "H -0.573 -2.180 2.076", "H -0.847 -0.535 2.087", "H -3.220 -0.860 -0.255", "H -1.699 -0.636 -0.488"]}, "run_times": ["search by a learned potential (OrbMol-v2) plus a model of solvation (31 atoms): 944 s on 32 vCPUs (AMD EPYC).", "convergence of saddles, with the descents to their ends, by B3LYP-D4 in C-PCM water, in PySCF, 4 runs (31 atoms): 594 to 2,503 s each on 16 vCPUs (AMD EPYC, Intel Xeon).", "relaxation of the lowest candidates by B3LYP-D4 in C-PCM water, in PySCF, 5 runs (31 atoms): 48 to 623 s each on 16 vCPUs (AMD EPYC, Intel Xeon).", "vibrations by B3LYP-D4 in C-PCM water, in PySCF, 8 runs (31 atoms): 701 to 1,066 s each on 32 vCPUs (AMD EPYC, Intel Xeon).", "search by a learned potential (OrbMol-v2) plus a model of solvation, 3 runs (13 to 18 atoms): 25 to 634 s each on 16 vCPUs (AMD EPYC).", "relaxation of the lowest candidates by B3LYP-D4 in C-PCM water, in PySCF, 5 runs (8 to 18 atoms): 30 to 246 s each on 4 vCPUs (AMD EPYC).", "vibrations by B3LYP-D4 in C-PCM water, in PySCF, 3 runs (8 to 13 atoms): 50 to 368 s each on 4 vCPUs (AMD EPYC).", "vibrations by B3LYP-D4 in C-PCM water, in PySCF, 2 runs (14 to 18 atoms): 86 to 214 s each on 16 vCPUs (AMD EPYC).", "search by a learned potential (OrbMol-v2) plus a model of solvation, 2 runs (8 to 9 atoms): 22 to 279 s each on 4 vCPUs (AMD EPYC).", "def2-TZVPD single points in PySCF, in four functionals in SMD water, and in ωB97M-V also in C-PCM and a vacuum, 8 runs (31 atoms): 828 to 1,079 s each on 8 vCPUs (AMD EPYC, Intel Xeon).", "def2-TZVPD single points in PySCF, in four functionals in SMD water, and in ωB97M-V also in C-PCM and a vacuum, 5 runs (8 to 18 atoms): 44 to 325 s each on 4 vCPUs (AMD EPYC)."]}